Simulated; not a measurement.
{"formula": "LiSrRuF6", "space_group": "P312", "property": "effective masses", "method": {"name": "r²SCAN without spin–orbit coupling or phonons, as the bare bands' conductivity masses, averaged over each edge's carriers at 300 K", "program": "The DFT code and BoltzTraP2 26.3.1"}, "notes": ["A carrier's mass is the harmonic mean over directions.", "The distance to the next band is the least at one k-point, among the states within 0.1 eV of the edge.", "A density-of-states mass is that of one band with both spins which would hold as many carriers.", "The moments are held in their order, which a real crystal may have lost at 300 K. Another order, even of nearly the same energy, can halve or double a heavy mass.", "Values are capped at 50 mₑ. A heavier mass is only rough, and the interpolation's noise can make it far too light.", "Coordinates of k are in the reciprocal axes of the conventional cell.", "The remaining notes are on the crystal's structure and ground state.", "r²SCAN can choose the wrong magnetic order, or give one to a crystal that really has none."], "caution": "Some of these results are doubtful; see the notes after them.", "values": {"electron_mass_mₑ": "over 50", "electron_masses_by_direction_mₑ": {"in the ab plane": "over 50", "along c": "over 50"}, "electron_density_of_states_mass_mₑ": 17, "effective_density_of_conduction_states_at_300_K_per_cm3": 1.8e+21, "conduction_bottom_at": "Γ", "distance_to_the_next_conduction_band_of_its_spin_eV": 1.81, "distance_to_the_conduction_bottom_of_the_other_spin_eV": 1.56, "hole_mass_mₑ": "over 50", "hole_masses_by_direction_mₑ": {"in the ab plane": "over 50", "along c": 49}, "hole_density_of_states_mass_mₑ": 28, "effective_density_of_valence_states_at_300_K_per_cm3": 3.6e+21, "valence_top_at": "near k = (0, 0, 0.27)", "distance_to_the_next_valence_band_of_its_spin_eV": 0.0, "distance_to_the_valence_top_of_the_other_spin_eV": 0.41}, "structure": {"cell": {"a": 5.264, "c": 5.258}, "sites": [["Li", "1a", 0, 0, 0], ["Sr", "1d", "1/3", "2/3", 0.5], ["Ru", "1e", "2/3", "1/3", 0], ["F", "6l", 0.3395, 0.0272, 0.7898]], "relaxed_in": "r²SCAN", "starting_structure": "a calculated one from the Alexandria database"}, "ground_state": {"method": "r²SCAN", "program": "dft", "energy_above_hull_meV_per_atom": 43, "magnetic_order": "ferromagnetic", "kind_of_order_is_decided_in_this_method": false}, "notes_on_the_results": {"notes": ["Electrons, whose edge lies at Γ: 170 mₑ in the ab plane and 57 along c, with a harmonic mean of 100. Their density-of-states mass, that of one band with both spins which would hold as many carriers as all their valleys do, is 17.4 mₑ. At the edge's own wavevector, the next band of its spin lies 2.03 eV higher. Among the states within 0.1 eV of the edge, that vertical distance falls to about 1.81 eV. The other spin's edge lies about 1.56 eV higher.", "Holes, whose edge lies at a point near k = (0, 0, 0.27): 56 mₑ in the ab plane and 49.0 along c, with a harmonic mean of 53. Their density-of-states mass, that of one band with both spins which would hold as many carriers as all their valleys do, is 27.6 mₑ. At the edge's own wavevector, the next band of its spin lies 0.06 eV lower. Among the states within 0.1 eV of the edge, that vertical distance falls to zero. The other spin's edge lies about 0.41 eV lower.", "HSE06 puts the valence top at M, so the holes' masses may differ from these.", "The gap of these bands, 0.87 eV, is well under HSE06's, 2.77, so their edges may be other states than the real ones, or have other shapes.", "The remaining notes are on the crystal's structure and ground state.", "The magnetic order is undecided, since the lowest states are too close to rank with confidence.", "Without a U, the gap in r²SCAN of a compound with moments on an open d shell can be several times too narrow.", "The ground state leaves out spin–orbit coupling, which is strong on Ru, and can change or remove the moments, and with them the order and any gap."], "on_the_method": {"known_error": "We have no test on magnets or on bands as narrow as its electrons' and holes', whose masses depend strongly on the functional, and whose real carriers often hop as small polarons."}}, "run_times": {"this_property": ["r²SCAN single point with band energies, 4 runs (9 atoms, 384 k-points, spin-polarised): from 15 s (bands at 55 k-points) to 47 s (bands at 320 k-points) on 16 vCPUs (Intel Xeon), summing to 2.0 min.", "r²SCAN single point with band energies (9 atoms, 384 k-points, bands at 1 k-point, spin-polarised): 28 s on 4 vCPUs (Intel Xeon).", "BoltzTraP2, band interpolation and Boltzmann transport (9 atoms, 5 bands, 80 irreducible k-points): 5 s on 4 vCPUs (Intel Xeon).", "Together these used 35 vCPU-minutes."]}}